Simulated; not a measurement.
{"series": "O as an interstitial at the grain boundaries of IrAl (CsCl type)", "what_changes": "the boundary", "about": "These values are gathered from the members' own records, and the series may have further members that aren't given here. A pair of members is compared in the methods that have both. The methods disagree on it if two put it in opposite orders, each by more than any stated margin, and it's otherwise too close to tell if one is within that margin. Signs are counted likewise. A percentage is null where the mean size is within the margin. Agreement between methods doesn't show that they're right.", "quantities": [{"quantity": "segregation energy, in eV: the guest's lowest form at the boundary less its lowest in the bulk, so negative where it's bound", "methods_and_checks": ["r²SCAN relaxations, from a learned potential's search, with the other methods as single points on those structures, scaled to their own lattices. They're at 0 K, with one guest in a small periodic cell. A guest is kept to its named sort of site, in the bulk too, though it may prefer another. In our tests on 6 cases in conducting compounds, twice the area moved the lowest segregation energy by 0.03 eV on average (3% of the mean size, and at most 0.05 eV), and the change in the work of separation by 0.02 eV on average (2% of the mean size, and at most 0.03 eV). Harder searches on other potentials found a form over 0.05 eV lower, in the bulk or at the boundary, in 1 of 20 random cases, and on the faces in 1 of 20. The wider cells were of NiAl, RuAl and TiN, the searches were in those, ZrN and TaN, and neither had a silicide or an antisite. An added guest in a conducting compound has many forms. The perfect crystal's energy, from which a segregation energy counts, is corrected to a cell of 432 sites, by r²SCAN's change there, in every method. Too few measurements could be compared to pass or fail our segregation energies in conducting compounds. Against the only one, a loosely measured free energy in NiAl, r²SCAN bound the guest too strongly, by 438% of the measured size."], "members": [{"member": "Σ3 (112)[1-10] symmetric tilt boundary", "r²SCAN": -1.87, "PBEsol": -1.64, "RPBE": -1.6}, {"member": "Σ5 (310)[001] symmetric tilt boundary", "r²SCAN": -3.03, "PBEsol": -2.73, "RPBE": -2.66}, {"member": "Σ3 (111)[1-10] symmetric tilt boundary", "r²SCAN": -2.46, "PBEsol": -2.13, "RPBE": -2.19}], "agreement": {"margin": 0.05, "all methods": {"on_each_member's_sign": {"agree": 3, "disagree": 0}, "on_each_pair's_order": {"agree": 3, "disagree": 0}}, "PBEsol against r²SCAN": {"on_each_member's_sign": {"agree": 3, "disagree": 0}, "on_each_pair's_order": {"agree": 3, "disagree": 0}, "mean_difference": 0.287, "mean_absolute_difference_as_percent_of_the_mean_size": 11.7, "mean_absolute_difference_in_changes_between_members_as_percent_of_their_mean_size": 8.6}, "RPBE against r²SCAN": {"on_each_member's_sign": {"agree": 3, "disagree": 0}, "on_each_pair's_order": {"agree": 3, "disagree": 0}, "mean_difference": 0.303, "mean_absolute_difference_as_percent_of_the_mean_size": 12.4, "mean_absolute_difference_in_changes_between_members_as_percent_of_their_mean_size": 8.6}}}, {"quantity": "change in the ideal work of separation, in eV for each guest, when the boundary is parted into two free faces, with the guest in its lowest form on or just under either face", "methods_and_checks": ["r²SCAN relaxations, from a learned potential's search, with the other methods as single points on those structures, scaled to their own lattices. They're at 0 K, with one guest in a small periodic cell. A guest is kept to its named sort of site, in the bulk too, though it may prefer another. In our tests on 6 cases in conducting compounds, twice the area moved the lowest segregation energy by 0.03 eV on average (3% of the mean size, and at most 0.05 eV), and the change in the work of separation by 0.02 eV on average (2% of the mean size, and at most 0.03 eV). Harder searches on other potentials found a form over 0.05 eV lower, in the bulk or at the boundary, in 1 of 20 random cases, and on the faces in 1 of 20. The wider cells were of NiAl, RuAl and TiN, the searches were in those, ZrN and TaN, and neither had a silicide or an antisite. An added guest in a conducting compound has many forms. Too few measurements could be compared to pass or fail our changes to cohesion in conducting compounds. r²SCAN had the right sign for 0 of 2 guests that mechanical tests find to strengthen NiAl's boundaries, or for 2 of 2 with the guest left where the cut finds it. No other compound was checked."], "members": [{"member": "Σ3 (112)[1-10] symmetric tilt boundary", "r²SCAN": -1.93, "PBEsol": -1.88, "RPBE": -1.94}, {"member": "Σ5 (310)[001] symmetric tilt boundary", "r²SCAN": -1.23, "PBEsol": -1.25, "RPBE": -1.38}, {"member": "Σ3 (111)[1-10] symmetric tilt boundary", "note": "Relaxed again without the guest, the host of the form that the cut leaves ends in another form, 0.33 eV below the clean parted cell in r²SCAN. The guest's energies there count from that host. If it takes that form only once the guest has gone, they're too high by as much. In r²SCAN, on the faces, the cell without the guest is magnetic, which may be an artefact. So its faces are metastable, and the value of a guest that disturbs them is unsure by up to about 0.3 eV.", "r²SCAN": -1.05, "PBEsol": -1.01, "RPBE": -1.06}], "agreement": {"margin": 0.05, "all methods": {"on_each_member's_sign": {"agree": 3, "disagree": 0}, "on_each_pair's_order": {"agree": 3, "disagree": 0}}, "PBEsol against r²SCAN": {"on_each_member's_sign": {"agree": 3, "disagree": 0}, "on_each_pair's_order": {"agree": 3, "disagree": 0}, "mean_difference": 0.0233, "mean_absolute_difference_as_percent_of_the_mean_size": 2.6, "mean_absolute_difference_in_changes_between_members_as_percent_of_their_mean_size": 8.0}, "RPBE against r²SCAN": {"on_each_member's_sign": {"agree": 3, "disagree": 0}, "on_each_pair's_order": {"agree": 3, "disagree": 0}, "mean_difference": -0.0567, "mean_absolute_difference_as_percent_of_the_mean_size": 4.0, "mean_absolute_difference_in_changes_between_members_as_percent_of_their_mean_size": 15.9}}}]}